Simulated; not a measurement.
{"formula": "Cu2HgGeS4", "space_group": "Pmn2_1", "property": "Seebeck coefficient against doping and temperature", "of": {"carriers": "electrons"}, "method": {"name": "Boltzmann equation at a constant relaxation time, on r²SCAN's bands with spin–orbit coupling", "program": "The DFT code and BoltzTraP2 26.3.1", "known_error": "In our tests on 18 doped crystals with gaps under 1 eV in r²SCAN, it missed 76 measured coefficients by 24 μV/K in the median, and nine in ten by under 100."}, "notes": ["BoltzTraP2 interpolated the bands from 120 k-points that symmetry leaves distinct, and misses further points near the edges by about 2 meV.", "The undoped values hang on the gap, and the coefficient above all on the assumption that electrons and holes have the same relaxation time. At 300 K they hold only for a perfect crystal, since a real one's defects can outnumber so few carriers.", "Each mass is that of one parabolic band with as many electrons and the same conductivity or Seebeck coefficient. Those are of the electrons alone, and count the undoped crystal's own among them.", "The values without an axis are for grains of all orientations side by side.", "While one sign of carrier conducts, the coefficient depends on how the relaxation time changes with energy, and not on its length. The second set of values has scattering in proportion to the density of states, which in doped crystals missed measurements by more, nearly always falling short, and sometimes had the wrong sign.", "Doping only moves the Fermi level in the static crystal's bands, which is crude at 10²¹ per cm³. Phonon drag and polarons are left out, and whether the crystal can be so doped or so heated isn't calculated.", "The remaining notes are on the crystal's structure and ground state.", "The ground state's two gaps alone don't show whether spin–orbit coupling has inverted the bands.", "r²SCAN puts Cu's and Ag's filled d levels too high, so such a compound's gap is typically 0.6 to 1.1 eV too narrow, and can close."], "caution": "Some of these results are doubtful; see the notes after them.", "structure": {"cell": {"a": 7.704, "b": 6.544, "c": 6.316}, "sites": [["Cu", "4b", 0.2495, 0.1698, 0], ["Hg", "2a", 0, 0.3448, 0.4947], ["Ge", "2a", 0, 0.6776, 0.0033], ["S", "2a", 0, 0.3432, 0.091], ["S", "2a", 0, 0.7088, 0.6479], ["S", "4b", 0.2297, 0.8446, 0.1382]], "relaxed_in": "r²SCAN", "starting_structure": "a calculated one from the Materials Project"}, "values": {"net_doping_per_cm3": [1e+18, 1e+19, 1e+20, 1e+21], "seebeck_coefficient_microvolt_per_K": {"300 K": [-210, -76, -26, null], "600 K": [-260, -141, -53, null], "900 K": [-175, -174, -83, null]}, "seebeck_coefficient_with_scattering_by_density_of_states_microvolt_per_K": {"300 K": [-149, -30, -1, null], "600 K": [-212, -73, -3, null], "900 K": [-164, -106, -8, null]}, "seebeck_coefficient_by_axis_microvolt_per_K": {"a": {"300 K": [-210, -77, -29, null], "600 K": [-252, -143, -59, null], "900 K": [-159, -176, -94, null]}, "b": {"300 K": [-208, -74, -24, null], "600 K": [-262, -138, -49, null], "900 K": [-185, -172, -79, null]}, "c": {"300 K": [-210, -76, -26, null], "600 K": [-266, -141, -51, null], "900 K": [-184, -175, -76, null]}}, "conductivity_over_relaxation_time_1e18_per_ohm_m_s": {"300 K": [0.23, 1.8, 10, null], "600 K": [0.26, 1.7, 9.9, null], "900 K": [0.83, 1.7, 9.5, null]}, "conductivity_over_relaxation_time_by_axis_1e18_per_ohm_m_s": {"a": {"300 K": [0.23, 1.8, 11, null], "600 K": [0.26, 1.7, 11, null], "900 K": [0.87, 1.7, 10, null]}, "b": {"300 K": [0.21, 1.6, 8.5, null], "600 K": [0.23, 1.5, 8.2, null], "900 K": [0.72, 1.5, 7.8, null]}, "c": {"300 K": [0.25, 2.0, 11, null], "600 K": [0.29, 1.8, 11, null], "900 K": [0.91, 1.8, 10, null]}}, "undoped_seebeck_coefficient_microvolt_per_K": {"300 K": -485, "600 K": -244, "900 K": -168}, "undoped_seebeck_coefficient_with_scattering_by_density_of_states_microvolt_per_K": {"300 K": -561, "600 K": -266, "900 K": -172}, "undoped_seebeck_coefficient_by_axis_microvolt_per_K": {"a": {"300 K": -407, "600 K": -212, "900 K": -147}, "b": {"300 K": -517, "600 K": -257, "900 K": -180}, "c": {"300 K": -534, "600 K": -262, "900 K": -178}}, "undoped_conductivity_over_relaxation_time_1e18_per_ohm_m_s": {"300 K": 0.0017, "600 K": 0.14, "900 K": 0.77}, "undoped_conductivity_over_relaxation_time_by_axis_1e18_per_ohm_m_s": {"a": {"300 K": 0.0018, "600 K": 0.15, "900 K": 0.8}, "b": {"300 K": 0.0016, "600 K": 0.13, "900 K": 0.67}, "c": {"300 K": 0.0018, "600 K": 0.16, "900 K": 0.84}}, "undoped_carriers_of_each_sign_per_cm3": {"300 K": 6500000000000000.0, "600 K": 6.8e+17, "900 K": 4.4e+18}, "fermi_level_above_the_conduction_band_bottom_eV": {"300 K": [0.01, 0.13, 0.43, null], "600 K": [-0.03, 0.11, 0.42, null], "900 K": [0.0, 0.08, 0.39, null]}, "conductivity_mass_in_electron_masses": {"300 K": [0.12, 0.15, 0.28, null], "600 K": [0.15, 0.17, 0.28, null], "900 K": [0.18, 0.19, 0.3, null]}, "seebeck_mass_in_electron_masses": {"300 K": [0.1, 0.12, 0.19, null], "600 K": [0.12, 0.13, 0.19, null], "900 K": [0.14, 0.14, 0.21, null]}, "highest_power_factor_over_relaxation_time_1e10_W_per_m_K2_s": {"300 K": 1.2, "600 K": 3.3, "900 K": 7.1}, "doping_at_that_power_factor_per_cm3": {"300 K": 3e+18, "600 K": 1e+19, "900 K": 2e+20}, "seebeck_coefficient_at_that_power_factor_microvolt_per_K": {"300 K": -131, "600 K": -126, "900 K": -73}, "with_a_coefficient_of_at_least_100_microvolt_per_K": {"highest_power_factor_over_relaxation_time_1e10_W_per_m_K2_s": {"900 K": 6.4}, "doping_at_that_power_factor_per_cm3": {"900 K": 6e+19}, "seebeck_coefficient_at_that_power_factor_microvolt_per_K": {"900 K": -100}}, "gap_of_these_bands_eV": 0.34}, "ground_state": {"method": "r²SCAN", "program": "dft", "energy_above_hull_meV_per_atom": 1, "magnetic_order": "none"}, "notes_on_the_results": {"notes": ["The undoped crystal's own electrons and holes change the coefficient by 10 μV/K or more up to 10¹⁸ per cm³ at 600 K and up to 10¹⁹ at 900 K, and the second set's often at heavier doping and lower temperature too. Those values hang on the gap, and on giving electrons and holes the same relaxation time. r²SCAN usually makes a gap too narrow. HSE06 gives these bands a gap of 1.18 eV.", "The bands have a gap of 0.34 eV, against a gap of 0.36 eV without spin–orbit coupling.", "Within 0.3 eV of their bottom, the conduction bands have minima at Γ (one valley).", "A null Seebeck coefficient at one doping is where the Fermi level would lie over 0.5 eV beyond the gap, which wasn't calculated.", "The highest power factor is sought among the dopings of 10¹⁷ to 10²¹ per cm³ that give the coefficient the carriers' own sign, and leave the Fermi level within 0.5 eV of the gap. At 900 K it is still rising at one of those limits. At 900 K its coefficient is under 100 μV/K in size, so the carriers' own conduction of heat would leave a poor thermoelectric."]}, "run_times": {"this_property": ["r²SCAN+SOC single point with band energies, 4 runs (16 atoms, 72 k-points): from 36 s (bands at 9 k-points) to 96 s (bands at 78 k-points) on 16 vCPUs (AMD EPYC), summing to 3.9 min.", "BoltzTraP2, band interpolation and Boltzmann transport (16 atoms, 20 bands, 120 irreducible k-points): 8 s on 4 vCPUs (Intel Xeon).", "BoltzTraP2, band interpolation and search for valleys (16 atoms, 20 bands, 120 irreducible k-points): 6 s on 4 vCPUs (Intel Xeon).", "Together these used 63 vCPU-minutes."]}}